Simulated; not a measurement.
{"formula": "Cu2Ga2Te3S", "space_group": "C2", "property": "refractive index and optical absorption", "method": {"name": "r²SCAN+rVV10 by independent particles, moved to HSE06's gap, without excitons, local fields, phonons or spin–orbit coupling", "program": "dft", "known_error": "In our tests on 54 crystals with direct gaps over 1.2 eV, it missed the refractive index measured below the gap by 3% on average, while Abbe numbers were about a quarter too high, and absorption near the edge was often only half the measured."}, "notes": ["If p, d or f levels of Te form a band edge, spin–orbit coupling mixes them, which can shrink the spread between polarisations.", "The onsets share the error of HSE06's gap. In our tests on 80 compounds of Cu or Ag, HSE06 missed the measured gap by 0.35 eV on average, and was usually too narrow.", "The remaining notes are on the crystal's structure and ground state.", "r²SCAN+rVV10 puts Cu's and Ag's filled d levels too high, so such a compound's gap is typically 0.6 to 1.1 eV too narrow, and can close."], "caution": "Some of these results are doubtful; see the notes after them.", "structure": {"cell": {"a": 12.885, "b": 5.837, "c": 5.816, "beta": 116.17}, "sites": [["Cu", "4c", 0.113, 0, 0.8357], ["Ga", "4c", 0.1194, 0.4545, 0.3866], ["Te", "2a", 0, 0.7312, 0], ["Te", "4c", 0.2495, 0.7221, 0.7656], ["S", "2b", 0, 0.2252, 0.5]], "relaxed_in": "r²SCAN+rVV10", "starting_structure": "a calculated one, made by putting other elements into a structure from the Materials Project or the Crystallography Open Database and relaxing it with the learned potential PET-OMat"}, "values": {"refractive_index_at_long_wavelengths": 3.07, "electronic_permittivity": 9.44, "refractive_index_at_589_nm": 3.68, "refractive_index_at_589_nm_by_polarisation": {"at 50° from c": 3.6, "along b": 3.66, "at 24° from a": 3.77}, "birefringence_at_long_wavelengths": 0.044, "birefringence_at_589_nm": 0.175, "abbe_number": null, "onset_of_direct_absorption_at_1_per_μm_eV": 1.59, "onset_above_band_gap_eV": 0.11, "onset_of_direct_absorption_at_10_per_μm_eV": 2.36, "direct_absorption_at_589_nm_per_μm": 5.6, "efficiency_of_an_ideal_solar_cell_0.5_μm_thick_by_direct_absorption_percent": 28.6}, "ground_state": {"method": "r²SCAN+rVV10", "program": "dft", "energy_above_hull_meV_per_atom": 29, "magnetic_order": "none"}, "notes_on_the_results": {"notes": ["Every transition is moved up by 0.67 eV, which makes the least direct gap 1.48 eV, as in HSE06. That is also its band gap.", "The transition across r²SCAN+rVV10's least direct gap, at Γ, is allowed: its Kane energy 2|p|²/m is 2.06 eV, as a mean over polarisations. Another strong transition lies only 0.12 eV higher, and isn't counted.", "Some polarisation reaches 1 per μm at 1.51 eV, and at 1.64 eV all of them do, a spread of 0.13 eV. The first polarisation lies at 57° from a and the last along b, 90° apart.", "Up to 8 eV, the mean ε₂, smoothed, has peaks of 10 at 2.7 eV, 10 at 4.6 eV and 12 at 5.4 eV.", "Light of 589 nm lies above the direct gap, so the index there is the real part of a complex one, which we haven't tested and which can change fast with the wavelength. The mean index rises by 0.5874 from 656 to 486 nm, for an Abbe number of 4.6, which doesn't count, since the crystal absorbs at or near those wavelengths.", "Sunlight (AM1.5G) offers 29.7 mA/cm² above the band gap of 1.48 eV, of which a film 500 nm thick on a mirror, with no reflection at its front, absorbs 26.3. With only the radiative loss of a perfect absorber with that gap, a film's efficiency would be 28.6%.", "Spin–orbit coupling, which is left out, narrows the least direct gap by 0.16 eV, and may move the onsets by as much. The absorption at 589 nm could then be much stronger."]}, "run_times": {"this_property": ["HSE06 single point with band energies (8 atoms, 75 k-points, bands at 2 k-points): 30 s on 16 vCPUs (AMD EPYC).", "r²SCAN+rVV10 single point with independent-particle optics, 2 runs (8 atoms, 180 k-points): 49 s (1 k-point for the optics, 13 empty bands) and 10 min (37 empty bands) on 4 vCPUs (AMD EPYC).", "Together these used 51 vCPU-minutes."]}}